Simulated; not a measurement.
{"material": "amorphous SiO₂/largely crystalline HfO₂ with an oxide layer of 75% Rb and 25% Ga", "family": "dipole layers between amorphous silica and largely crystalline hafnia", "design": {"dopant": "Ga", "codopant": "Rb", "share": 75}, "added_cations_1e14_per_cm2": {"Ga": 1.81, "Rb": 5.44}, "method": "Learned potentials made this structure. NEP89 quenched the two films, and PET-MAD relaxed them, and then, with every mass set to 25 u, melted the middle of the stack at 5000 K, held it at 3200 K for 4.5 ps, cooled it to 1400 K in 9 ps and then to 100 K, and relaxed it. r²SCAN at 500 eV (PAW, Γ point, dipole correction) then relaxed it for up to 12 steps, towards 0.12 eV/Å. Atoms tagged 0 stayed where the potentials put them, and those tagged 2 moved as one body. The undoped stacks' and crystalline oxides' values were calculated beforehand in the DFT code, with the same PAW files. A threshold shift is the vacuum step of a blank, which is the same stack with a layer of HfO₂, less this stack's.", "check_against_measurements": "This method missed its check: for six elements, differences between mean shifts were 0.32 V off, where 0.25 was allowed and predicting no change gives 0.44. That supports a large change's direction, and not its size. The other quantities are unchecked. No measured shift was compared for Ga. No measured shift was compared for Rb.", "limits": "There is no silicon channel, gate metal or fixed charge, and the layer was put at the interface by hand. The potentials have no explicit long-range electrostatics. PET-MAD's energies favour large dipoles more than r²SCAN's do, so it probably exaggerates differences between layers. The slab's free faces can set its gap. The melt's height is fixed by an assumed volume for each oxide, which the added thickness mostly repeats.", "note": "This is one small glass. Its step scatters from glass to glass by 0.6 to 1.2 V, depending on the layer, so only the mean of many is a prediction. A state's shares are as the DFT code divides it among the atoms, and another division would give other shares.", "zero_of_the_shifts": "The blank only adds HfO₂ to HfO₂, which should shift nothing, yet its vacuum step lies 0.26 ± 0.05 V from that of the stack with no layer, for an unknown cause. So the zero of these shifts is unsure by about that much, and those from the blank were mostly more negative than the measured ones.", "threshold_shift_of_all_cells_V": {"mean": -1.394, "standard_error": 0.114, "cells": 125, "mean_from_the_stack_with_no_layer": -1.127}, "r2SCAN": {"vacuum_step_hafnia_less_silica_eV": 1.665, "slab_gap_eV": 2.456, "highest_filled_state_shares": {"O": 0.94, "Si": 0.0, "Hf": 0.05, "Rb": 0.01, "Ga": 0.0}, "lowest_empty_state_shares": {"O": 0.71, "Si": 0.26, "Hf": 0.0, "Rb": 0.03, "Ga": 0.0}, "threshold_shift_V": -2.582, "largest_force_left_eV_per_angstrom": 0.93, "dopants": {"Ga": {"effective_coordination_number": 3.95, "oxygen_bond_angstrom": 1.846, "share_of_its_oxygens_on_Si": 0.14, "share_of_its_oxygens_on_Hf": 0.86}, "Rb": {"effective_coordination_number": 5.52, "oxygen_bond_angstrom": 2.917, "share_of_its_oxygens_on_Si": 0.52, "share_of_its_oxygens_on_Hf": 0.52}}, "Si_O_Si_bridges": 46, "oxygens_on_one_Si": 4, "O_O_bonds": 0}, "structure_from_the_learned_potentials": {"cell_angstrom": [10.5, 10.5, 30.0], "elements": "O O O O O O O O O O Si O O Si O Si O Si Si Si O O Si O Si Si O O O O O O O O O Si Si Si Si O O O O Si Si Si Si O O O O O O Si O Si Si Si O Si Si O O O Si O O O O O O O O O Hf O O Hf O O O O Hf Hf O Hf Hf O O O O O O O Hf Hf Hf O O O Hf O O O O Hf O O O O O Hf Hf O O O O Hf O O O Hf Hf O O Hf Hf O O O Hf O Hf O O Hf Hf O Hf O Hf O O O Rb O Rb Rb O Rb Rb Ga O O O Rb O Ga", "tags": "11111101011001100110110011000111111010000000110010101101010001010100000021221212222211112112111112211221111222121222221121212211222221111121221111111111111111", "positions_angstrom": [[2.077, 4.877, 12.236], [6.616, 7.078, 17.266], [9.141, 8.311, 13.271], [1.357, 0.391, 10.258], [10.189, 4.689, 11.114], [0.043, 3.86, 13.591], [4.453, 9.65, 7.1], [9.559, 10.081, 11.295], [8.537, 1.467, 6.652], [8.601, 6.652, 11.42], [3.656, 5.205, 12.079], [7.376, 3.233, 5.339], [0.946, 4.693, 7.341], [3.907, 2.323, 12.698], [5.667, 10.408, 10.773], [6.876, 3.673, 9.262], [5.668, 2.308, 6.864], [5.761, 10.39, 12.373], [1.801, 1.947, 10.507], [7.638, 4.477, 6.38], [7.626, 4.577, 10.358], [6.952, 2.116, 9.824], [7.037, 1.801, 6.124], [3.736, 7.984, 9.159], [0.704, 4.016, 12.171], [10.373, 10.272, 9.887], [4.227, 7.091, 6.753], [0.634, 2.072, 6.932], [2.06, 8.692, 7.234], [10.426, 4.665, 15.991], [4.491, 3.873, 12.501], [3.897, 5.676, 10.537], [7.306, 10.178, 12.746], [0.808, 2.481, 11.666], [8.8, 5.699, 14.016], [10.15, 5.696, 7.364], [8.353, 6.904, 13.027], [1.544, 3.213, 7.67], [5.978, 0.838, 9.511], [6.539, 0.26, 5.747], [0.088, 8.867, 9.066], [5.784, 6.479, 8.729], [7.687, 3.846, 7.878], [4.573, 2.698, 7.99], [5.363, 7.55, 12.638], [4.719, 6.903, 9.857], [0.469, 8.68, 7.484], [9.09, 5.178, 6.239], [5.581, 7.57, 11.044], [5.279, 3.87, 8.904], [4.943, 9.109, 13.029], [10.352, 9.984, 6.708], [3.266, 1.969, 11.196], [8.906, 9.87, 12.831], [9.738, 0.863, 8.839], [9.499, 4.335, 14.744], [5.798, 6.813, 7.122], [9.01, 5.483, 10.374], [4.536, 1.378, 8.946], [9.944, 0.983, 7.238], [3.575, 8.362, 7.57], [6.757, 7.136, 13.328], [6.461, 5.6, 6.293], [2.917, 2.063, 13.868], [6.073, 9.755, 6.963], [5.251, 1.337, 12.874], [9.519, 5.755, 8.858], [6.605, 8.215, 6.811], [3.15, 3.108, 7.329], [6.627, 10.364, 8.379], [1.504, 2.949, 9.258], [10.481, 7.232, 6.967], [4.654, 1.498, 22.844], [1.398, 7.761, 19.479], [1.152, 8.219, 24.234], [1.149, 9.473, 22.65], [9.973, 1.29, 16.957], [6.401, 5.635, 23.133], [4.724, 5.309, 18.901], [1.154, 6.748, 22.846], [6.4, 4.26, 24.603], [8.148, 9.475, 22.651], [9.902, 5.636, 23.133], [4.654, 2.968, 24.235], [4.333, 7.932, 19.215], [1.173, 3.874, 20.413], [8.492, 0.974, 15.865], [9.91, 5.376, 21.013], [8.151, 6.75, 22.843], [8.13, 5.495, 19.129], [2.998, 2.973, 20.556], [1.155, 4.222, 22.654], [6.391, 8.218, 20.67], [6.479, 0.246, 20.971], [2.939, 6.511, 19.006], [1.051, 9.45, 20.529], [10.008, 1.49, 19.12], [2.904, 1.82, 24.661], [2.901, 4.261, 24.612], [9.847, 8.182, 20.91], [8.154, 3.975, 20.449], [9.897, 1.821, 24.661], [2.904, 7.071, 24.661], [6.374, 5.394, 21.014], [6.807, 1.409, 16.848], [6.375, 6.716, 19.315], [1.024, 2.703, 18.832], [6.401, 9.511, 24.609], [8.152, 1.503, 22.835], [4.652, 6.75, 22.842], [0.798, 10.424, 18.888], [9.899, 0.385, 23.134], [4.579, 4.086, 20.573], [6.4, 7.069, 24.66], [9.902, 7.071, 24.659], [4.658, 9.474, 22.648], [4.649, 4.223, 22.652], [2.901, 0.385, 23.133], [8.281, 9.466, 16.095], [9.899, 2.874, 20.766], [1.151, 1.498, 22.85], [4.771, 9.575, 20.414], [4.653, 8.219, 24.233], [9.878, 0.218, 21.009], [2.902, 9.512, 24.602], [8.152, 2.969, 24.23], [6.674, 1.329, 18.902], [6.174, 2.924, 20.134], [8.152, 4.227, 22.648], [6.406, 1.818, 24.658], [8.151, 8.22, 24.234], [9.9, 4.263, 24.605], [6.404, 0.383, 23.133], [2.874, 5.539, 20.878], [8.287, 2.716, 18.839], [9.896, 6.744, 19.533], [8.166, 9.372, 20.565], [8.23, 7.993, 19.027], [1.152, 2.971, 24.238], [5.009, 0.191, 18.797], [2.903, 5.633, 23.138], [9.897, 9.512, 24.606], [2.916, 10.21, 20.975], [0.94, 5.33, 18.863], [2.037, 2.657, 16.428], [8.235, 0.11, 18.97], [8.015, 2.58, 12.391], [6.577, 4.31, 16.741], [4.164, 6.493, 12.988], [0.923, 9.279, 16.635], [5.136, 9.264, 16.484], [0.73, 5.867, 17.037], [2.429, 6.496, 17.015], [9.471, 0.41, 13.895], [8.462, 3.142, 15.011], [1.717, 10.26, 13.129], [9.908, 7.128, 17.339], [8.209, 7.986, 17.132]]}, "structure_after_r2SCAN": {"cell_angstrom": [10.5, 10.5, 30.0], "elements": "O O O O O O O O O O Si O O Si O Si O Si Si Si O O Si O Si Si O O O O O O O O O Si Si Si Si O O O O Si Si Si Si O O O O O O Si O Si Si Si O Si Si O O O Si O O O O O O O O O Hf O O Hf O O O O Hf Hf O Hf Hf O O O O O O O Hf Hf Hf O O O Hf O O O O Hf O O O O O Hf Hf O O O O Hf O O O Hf Hf O O Hf Hf O O O Hf O Hf O O Hf Hf O Hf O Hf O O O Rb O Rb Rb O Rb Rb Ga O O O Rb O Ga", "tags": "11111101011001100110110011000111111010000000110010101101010001010100000021221212222211112112111112211221111222121222221121212211222221111121221111111111111111", "positions_angstrom": [[2.042, 5.084, 12.199], [6.017, 8.355, 17.097], [9.109, 8.561, 13.189], [1.289, 0.487, 10.358], [10.092, 4.901, 11.257], [0.155, 4.179, 13.781], [4.453, 9.65, 7.1], [9.42, 10.106, 11.162], [8.537, 1.467, 6.652], [8.478, 6.912, 11.196], [3.638, 5.312, 12.13], [7.376, 3.233, 5.339], [0.946, 4.693, 7.341], [3.825, 2.399, 12.833], [5.653, 10.474, 10.799], [6.876, 3.673, 9.262], [5.668, 2.308, 6.864], [5.777, 10.538, 12.406], [1.727, 2.048, 10.615], [7.638, 4.477, 6.38], [7.613, 4.623, 10.331], [6.964, 2.122, 9.806], [7.037, 1.801, 6.124], [3.736, 7.984, 9.159], [0.663, 4.233, 12.286], [10.365, 10.289, 9.891], [4.227, 7.091, 6.753], [0.634, 2.072, 6.932], [2.06, 8.692, 7.234], [10.065, 5.566, 15.997], [4.384, 3.964, 12.636], [3.975, 5.69, 10.571], [7.324, 10.437, 12.741], [0.755, 2.718, 11.718], [8.873, 6.004, 13.665], [10.15, 5.696, 7.364], [8.317, 7.21, 12.814], [1.544, 3.213, 7.67], [5.978, 0.838, 9.511], [6.539, 0.26, 5.747], [0.088, 8.867, 9.066], [5.784, 6.479, 8.729], [7.687, 3.846, 7.878], [4.573, 2.698, 7.99], [5.323, 7.706, 12.623], [4.738, 6.93, 9.872], [0.469, 8.68, 7.484], [9.09, 5.178, 6.239], [5.547, 7.695, 11.024], [5.279, 3.87, 8.904], [4.932, 9.257, 13.013], [10.352, 9.984, 6.708], [3.192, 2.061, 11.306], [8.943, 10.148, 12.781], [9.738, 0.863, 8.839], [9.467, 4.863, 14.687], [5.798, 6.813, 7.122], [8.956, 5.601, 10.377], [4.536, 1.378, 8.946], [9.944, 0.983, 7.238], [3.575, 8.362, 7.57], [6.746, 7.329, 13.258], [6.461, 5.6, 6.293], [2.891, 2.055, 14.03], [6.073, 9.755, 6.963], [5.218, 1.467, 12.896], [9.519, 5.755, 8.858], [6.605, 8.215, 6.811], [3.15, 3.108, 7.329], [6.627, 10.364, 8.379], [1.504, 2.949, 9.258], [10.481, 7.232, 6.967], [4.076, 2.993, 22.71], [0.816, 9.248, 19.273], [0.574, 9.714, 24.1], [0.571, 10.968, 22.517], [9.388, 2.538, 17.018], [5.823, 7.129, 23.0], [4.137, 6.772, 18.764], [0.576, 8.242, 22.712], [5.822, 5.755, 24.47], [7.57, 10.97, 22.517], [9.323, 7.131, 23.0], [4.076, 4.462, 24.102], [3.716, 9.399, 19.06], [0.589, 5.346, 20.307], [7.832, 2.134, 16.095], [9.336, 6.855, 20.873], [7.573, 8.245, 22.71], [7.554, 6.925, 18.999], [2.44, 4.449, 20.313], [0.577, 5.716, 22.52], [5.83, 9.687, 20.458], [5.894, 1.711, 20.814], [2.334, 7.948, 18.812], [0.497, 10.911, 20.397], [9.44, 2.937, 19.068], [2.325, 3.315, 24.528], [2.323, 5.756, 24.478], [9.281, 9.633, 20.742], [7.586, 5.456, 20.36], [9.319, 3.316, 24.527], [2.325, 8.566, 24.528], [5.794, 6.901, 20.877], [6.18, 2.826, 16.852], [5.772, 8.118, 19.15], [0.361, 4.228, 18.695], [5.823, 11.006, 24.475], [7.574, 2.998, 22.702], [4.074, 8.244, 22.708], [0.37, 11.959, 18.793], [9.321, 1.88, 23.001], [3.99, 5.605, 20.463], [5.822, 8.564, 24.527], [9.323, 8.566, 24.526], [4.08, 10.969, 22.515], [4.071, 5.717, 22.519], [2.323, 1.88, 23.0], [7.592, 10.66, 15.922], [9.324, 4.346, 20.702], [0.573, 2.993, 22.717], [4.177, 11.016, 20.285], [4.075, 9.714, 24.1], [9.313, 1.668, 20.858], [2.324, 11.007, 24.469], [7.574, 4.464, 24.096], [6.072, 2.801, 18.94], [5.592, 4.425, 20.093], [7.574, 5.722, 22.514], [5.828, 3.313, 24.525], [7.573, 9.714, 24.101], [9.322, 5.758, 24.471], [5.826, 1.877, 22.999], [2.287, 7.025, 20.73], [7.694, 4.15, 18.771], [9.348, 8.189, 19.36], [7.603, 10.786, 20.411], [7.717, 9.427, 18.815], [0.574, 4.466, 24.104], [4.365, 1.685, 18.681], [2.324, 7.128, 23.005], [9.318, 11.007, 24.472], [2.35, 11.672, 20.852], [0.385, 6.783, 18.761], [2.218, 3.006, 17.324], [7.635, 1.544, 18.836], [7.887, 2.727, 12.393], [6.613, 5.695, 16.547], [4.15, 6.63, 12.99], [0.228, 10.592, 16.53], [4.615, 10.656, 16.364], [0.165, 7.014, 16.893], [1.804, 7.821, 16.845], [9.699, 0.687, 13.663], [8.26, 3.797, 14.826], [1.767, 10.165, 13.257], [9.299, 8.281, 17.091], [7.637, 9.174, 16.954]]}, "run_times": ["melt and quench of 2 cells with the learned potential PET-MAD, 64 runs (158 atoms): 2,617 to 5,335 s each on 4 vCPUs (AMD EPYC, Intel Xeon).", "r²SCAN relaxation, 125 runs (158 atoms): 124 to 1,173 s each on 16 vCPUs (AMD EPYC, Intel Xeon).", "HSE06 single point, 4 runs (158 atoms): 615 to 832 s each on 16 vCPUs (Intel Xeon)."]}